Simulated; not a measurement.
{"formula": "MnGa2S4", "space_group": "P-42m", "property": "lattice thermal conductivity", "of": {"temperature_K": 600}, "method": {"name": "the phonons' Boltzmann equation with three-phonon, four-phonon and isotope scattering but none by spins, and wave-like tunnelling between branches, on forces from r²SCAN", "program": "The DFT code, phono3py 4.13 and FourPhonon 1.3, with our own scripts for the force constants", "known_error": "In our test of r²SCAN near 300 K on 44 crystals that are bonded in three dimensions, it lay typically 13% above single crystals' measured values and 50% above polycrystals', and one in ten was off by a factor of 2. None of those was a metal or a magnet, or held hydrogen."}, "notes": ["The crystal is taken as perfectly ordered, and any mixing of its elements on one kind of site, as in a solid solution, would usually lower the conductivity, and greatly if their masses differ widely.", "The conductivity is a mean over directions, for the perfect lattice as it is at 0 K, whether or not that survives to this temperature.", "The force constants were fitted to the forces in 72 randomly displaced supercells, with Born charges found by perturbation theory with PBEsol+U, on the crystal as relaxed in that, with a U of 3.9 eV on Mn.", "The forces are those of the antiferromagnetic state that was calculated, at 0 K. Heat that the spins carry is left out, and so is their scattering of phonons. That scattering would lower the lattice's part, above all where the spins are disordered. In our test at 300 K, MnF₂, MnO and MnTe, and NiO and Fe₂O₃ with a U, came out at 0.7 to 1.4 times their measured conductivities, but Cr₂O₃ at 3.4 times.", "The strongest bonds set the cubic forces' share, which says little of a loosely held atom.", "The carriers' medians are weighted by the heat that each mode carries, and that of the free path needn't be the product of the other two. These medians follow whichever modes still carry the heat, so more scattering can raise them.", "Branches are counted from the lowest at each wavevector.", "The phonons' mesh has 1,859 wavevectors, and a listed mode's share of the heat is that of all its equivalent wavevectors together. The modes nearest Γ also stand for the longer waves that the mesh misses, so their shares, and those of the lowest frequencies, depend on the mesh. The four-phonon rates are sampled at random, so the lifetime and share of a mode that is scattered mostly that way can be far off.", "Tunnelling between branches is in the conductivity, and is left out of the shares of the heat and of the medians.", "The heat capacity and the diffusivity too are the vibrations' alone.", "Wavevectors q are in the reciprocal axes of the conventional cell.", "The remaining notes are on the crystal's structure and ground state.", "r²SCAN can choose the wrong magnetic order, or give one to a crystal that really has none."], "caution": "The crystal's structure or ground state is in some doubt; see the notes after the results.", "structure": {"cell": {"a": 5.189, "c": 5.627}, "sites": [["Mn", "1a", 0, 0, 0], ["Ga", "2f", 0.5, 0, 0.5], ["S", "4n", 0.2627, 0.2627, 0.2559]], "relaxed_in": "r²SCAN", "starting_structure": "a calculated one from the Alexandria database"}, "values": {"conductivity_W_per_m_K": 6.7, "conductivity_by_axis_W_per_m_K": {"a": 8.0, "b": 8.0, "c": 4.2}, "isotopically_pure_conductivity_W_per_m_K": 6.7, "conductivity_in_100_nm_grains_W_per_m_K": 4.1, "conductivity_by_axis_within_one_100_nm_grain_W_per_m_K": {"a": 5.1, "b": 5.1, "c": 2.3}, "frequency_below_which_heat_is_carried_in_100_nm_grains_cm-1": {"50%": 63, "90%": 117}, "percent_of_heat_by_the_lowest_three_branches_in_100_nm_grains": 78, "lattice_thermal_diffusivity_mm2_per_s": 3.6, "isochoric_heat_capacity_MJ_per_m3_K": 1.86, "heat_carriers": {"median_free_path_nm": 51, "median_speed_km_per_s": 2.6, "median_lifetime_ps": 17, "percent_of_heat_capacity_that_carries_half_the_heat": 1.3}, "frequency_below_which_heat_is_carried_cm-1": {"50%": 52, "90%": 104}, "percent_of_heat_by_frequency_cm-1": {"0 to 20": 8, "20 to 40": 25, "40 to 60": 26, "60 to 80": 20, "80 to 100": 9, "100 to 120": 6, "120 to 140": 2, "over 140": 3}, "percent_of_heat_by_branch": {"1": 30, "2": 27, "3": 29, "4": 5, "5": 2, "6": 2, "7 to 21": 6}, "modes_that_carry_the_most_heat": [{"branch": 3, "at": "q = (1/13, 0, 0)", "equivalent_wavevectors": 4, "frequency_cm-1": 23, "speed_km_per_s": 4.6, "lifetime_ps": 120, "percent_of_heat": 4.0}, {"branch": 3, "at": "q = (1/13, 0, 1/11)", "equivalent_wavevectors": 8, "frequency_cm-1": 34, "speed_km_per_s": 4.4, "lifetime_ps": 54, "percent_of_heat": 3.0}, {"branch": 1, "at": "q = (1/13, 0, 1/11)", "equivalent_wavevectors": 8, "frequency_cm-1": 17, "speed_km_per_s": 2.3, "lifetime_ps": 120, "percent_of_heat": 1.8}, {"branch": 1, "at": "q = (1/13, 0, 0)", "equivalent_wavevectors": 4, "frequency_cm-1": 13, "speed_km_per_s": 2.6, "lifetime_ps": 160, "percent_of_heat": 1.8}, {"branch": 3, "at": "q = (1/13, 1/13, 1/11)", "equivalent_wavevectors": 8, "frequency_cm-1": 47, "speed_km_per_s": 5.2, "lifetime_ps": 25, "percent_of_heat": 1.7}, {"branch": 3, "at": "q = (0, 0, 1/11)", "equivalent_wavevectors": 2, "frequency_cm-1": 24, "speed_km_per_s": 4.3, "lifetime_ps": 98, "percent_of_heat": 1.7}, {"branch": 2, "at": "q = (1/13, 0, 0)", "equivalent_wavevectors": 4, "frequency_cm-1": 19, "speed_km_per_s": 3.8, "lifetime_ps": 74, "percent_of_heat": 1.6}, {"branch": 2, "at": "q = (1/13, 0, 1/11)", "equivalent_wavevectors": 8, "frequency_cm-1": 25, "speed_km_per_s": 3.6, "lifetime_ps": 39, "percent_of_heat": 1.4}], "heat_capacity_weighted_anharmonic_linewidth_percent_of_frequency": 1.9, "cubic_forces_at_classical_thermal_displacements_percent_of_harmonic": 26, "four_phonon_percent_of_heat_carrying_phonons_scattering": 17, "tunnelling_percent_of_conductivity": 2}, "ground_state": {"method": "r²SCAN", "program": "dft", "energy_above_hull_meV_per_atom": 10, "magnetic_order": "antiferromagnetic"}, "notes_on_the_results": {"notes": ["The conductivity would be 21% higher without four-phonon scattering, and 2% lower in the relaxation-time approximation.", "Our own correction for the longest sound waves, which phono3py's mesh samples poorly, gives 9% of the conductivity.", "The grains' walls are taken to scatter every phonon. The conductivity in grains includes 0.15 W/(m K) of tunnelling, which was calculated again with the walls' scattering added to the modes' widths. The values by axis within one grain include tunnelling.", "By the fitted force constants, the lowest optical mode at Γ is 98 cm⁻¹, moving the atoms mostly perpendicular to c, with 46% of its kinetic energy on Mn, 31% on Ga and 23% on S; and the lowest mode of the waves that double the cell, at A, is 52 cm⁻¹, moving the atoms mostly perpendicular to c, with 67% of its kinetic energy on Ga and 33% on S. A mode can be low because its atoms are heavy, so these shares needn't show which atom is held most loosely.", "A separate calculation of its harmonic spectrum, by frozen waves, found no imaginary mode at its own wavevectors.", "The remaining notes are on the crystal's structure and ground state.", "The crystal lies 10 meV per atom above another structure of this formula, one from the Materials Project in space group I-4.", "Without a U, the gap in r²SCAN of a compound with moments on an open d shell can be several times too narrow."]}, "run_times": {"this_property": ["Drawing of randomly displaced supercells: 1 s on 4 vCPUs (AMD EPYC).", "r²SCAN single point, 76 runs (spin-polarised): from 12 s (56 atoms, 6 k-points) to 95 s (70 atoms, 2×2×2 k-mesh) on 16 vCPUs, summing to 46 min.", "PBEsol+U single point, 2 runs (14 atoms, spin-polarised): 11 s (36 k-points) and 24 s (175 k-points) on 4 vCPUs (Intel Xeon).", "PBEsol+U relaxation (14 atoms, 36 k-points, spin-polarised, 6 steps): 25 s on 4 vCPUs (Intel Xeon).", "PBEsol+U single point with band energies (14 atoms, 175 k-points, bands at 39 k-points, spin-polarised): 15 s on 16 vCPUs (Intel Xeon).", "PBEsol+U single point with band energies (14 atoms, 175 k-points, bands at 7 k-points, spin-polarised): 24 s on 4 vCPUs (Intel Xeon).", "PBEsol+U DFPT permittivity and Born charges with their ground state (14 atoms, 48 k-points, further k-points of its own for the field's response, spin-polarised): 69 s on 16 vCPUs (Intel Xeon).", "phono3py and FourPhonon, phonon Boltzmann transport with three-phonon scattering and randomly sampled four-phonon processes, after a fit of force constants to given forces (7 atoms, 1,859 three-phonon q-points): 4.0 min on 16 vCPUs (AMD EPYC).", "Together these used 14 vCPU-hours."]}}